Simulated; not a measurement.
{"formula": "LaSb3O9", "space_group": "Cmcm", "property": "effective masses", "method": {"name": "r²SCAN without spin–orbit coupling or phonons, as the bare bands' conductivity masses, averaged over each edge's carriers at 300 K", "program": "The DFT code and BoltzTraP2 26.3.1", "known_error": "In our tests against HSE06 with spin–orbit coupling, r²SCAN's mean masses were 8% off for the electrons of 12 semiconductors and 13% off for the holes of nine, which were mostly too light."}, "notes": ["A carrier's mass is the harmonic mean over directions.", "The distance to the next band is the least at one k-point, among the states within 0.1 eV of the edge.", "The remaining notes are on the crystal's structure and ground state.", "The gap in r²SCAN is typically 20 to 30% too narrow, by our tests."], "structure": {"cell": {"a": 6.556, "b": 8.894, "c": 11.816}, "sites": [["La", "4c", 0, 0.2551, 0.25], ["Sb", "4a", 0, 0, 0], ["Sb", "8f", 0, 0.3783, 0.5917], ["O", "4c", 0, 0.5607, 0.25], ["O", "8f", 0, 0.1638, 0.6151], ["O", "8f", 0, 0.3961, 0.074], ["O", "16h", 0.196, 0.112, 0.0984]], "relaxed_in": "r²SCAN", "starting_structure": "a measured one from the Crystallography Open Database"}, "values": {"electron_mass_mₑ": 0.38, "electron_masses_by_direction_mₑ": {"along a": 0.35, "along b": 0.38, "along c": 0.4}, "electron_density_of_states_mass_mₑ": 0.37, "effective_density_of_conduction_states_at_300_K_per_cm3": 5.7e+18, "conduction_bottom_at": "Γ", "distance_to_the_next_conduction_band_eV": 1.03, "hole_mass_mₑ": 2.1, "hole_masses_by_direction_mₑ": {"along b": 1.5, "along a": 1.5, "along c": 29}, "hole_density_of_states_mass_mₑ": 3.2, "effective_density_of_valence_states_at_300_K_per_cm3": 1.4e+20, "valence_top_at": "Γ", "distance_to_the_next_valence_band_eV": 0.0}, "ground_state": {"method": "r²SCAN", "program": "dft", "energy_above_hull_meV_per_atom": 0, "magnetic_order": "none"}, "notes_on_the_results": {"notes": ["The remaining notes are on the crystal's structure and ground state.", "The crystal's relaxation began in space group P2_1/m with 26 atoms in the primitive cell, and ended within 0.03 Å of the higher symmetry of space group Cmcm."]}, "run_times": {"this_property": ["r²SCAN single point with band energies, 6 runs (26 atoms, 24 k-points): from 10 s (bands at 58 k-points) to 38 s (bands at 320 k-points) on 16 vCPUs, summing to 2.2 min.", "BoltzTraP2, band interpolation and Boltzmann transport (26 atoms, 5 bands, 372 irreducible k-points): 18 s on 4 vCPUs (AMD EPYC).", "Together these used 37 vCPU-minutes."]}}